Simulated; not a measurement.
{"series": "Loss of OEt from M(OEt)4 as a radical, in the gas", "what_changes": "the central atom, M", "about": "These values are gathered from the members' own records, and the series may have further members that aren't given here. A pair of members is compared in the methods that have both. The methods disagree on it if two put it in opposite orders, each by more than any stated margin, and it's otherwise too close to tell if one is within that margin. Signs are counted likewise. A percentage is null where the mean size is within the margin. Agreement between methods doesn't show that they're right.", "quantities": [{"quantity": "the reaction's enthalpy at 298 K, in kJ/mol", "methods_and_checks": [{"for": ["Ti(OEt)4", "Zr(OEt)4", "Hf(OEt)4", "V(OEt)4", "Mo(OEt)4"], "about": "Single points, in Gaussian bases, on PBE0-D3(BJ) structures, with shared vibrational and spin–orbit terms. CCSD(T) is in a triple-zeta basis, with MP2's correction to quadruple zeta. A member may never have been made. The check that follows covers only the members that are marked as within it. On 30 measured transition metals' bond enthalpies (nearly all to F, Cl or methyl, and none of them to Zr or Hf), ωB97M-V is off by a mean of 18 kJ/mol (4.8%), and passes the marks that were set beforehand."}, {"for": ["Si(OEt)4", "Ge(OEt)4", "Sn(OEt)4", "Pb(OEt)4"], "about": "Single points, in Gaussian bases, on PBE0-D3(BJ) structures, with shared vibrational and spin–orbit terms. CCSD(T) is in a triple-zeta basis, with MP2's correction to quadruple zeta. A member may never have been made. The check that follows covers only the members that are marked as within it. On 36 measured main-group bond enthalpies (nearly all to H, halogens or alkyls, and none of them to Ga or In), ωB97M-V is off by a mean of 10 kJ/mol (3.1%), and passes the marks that were set beforehand."}], "members": [{"member": "Ti(OEt)4", "note": "ωB97M-V's reaction energy is 30 kJ/mol below CCSD(T)'s 420 (both electronic), so the main value is unsure.", "ωB97M-V": 375.5, "PBE0-D3(BJ)": 374.8, "r²SCAN-D4": 395.2, "ωB97M(2)": 396.0, "CCSD(T)": 405.7}, {"member": "Zr(OEt)4", "ωB97M-V": 467.3, "PBE0-D3(BJ)": 449.9, "r²SCAN-D4": 444.4, "ωB97M(2)": 470.6, "CCSD(T)": 477.2}, {"member": "Hf(OEt)4", "ωB97M-V": 484.5, "PBE0-D3(BJ)": 463.8, "r²SCAN-D4": 459.4, "ωB97M(2)": 487.3, "CCSD(T)": 499.3}, {"member": "V(OEt)4", "ωB97M-V": 328.6, "PBE0-D3(BJ)": 326.3, "r²SCAN-D4": 359.3, "ωB97M(2)": 362.8}, {"member": "Mo(OEt)4", "ωB97M-V": 309.1, "PBE0-D3(BJ)": 297.6, "r²SCAN-D4": 310.9, "ωB97M(2)": 324.7}, {"member": "Si(OEt)4", "ωB97M-V": 524.2, "PBE0-D3(BJ)": 489.7, "r²SCAN-D4": 482.8, "ωB97M(2)": 521.7, "CCSD(T)": 528.6}, {"member": "Ge(OEt)4", "ωB97M-V": 379.2, "PBE0-D3(BJ)": 359.3, "r²SCAN-D4": 349.9, "ωB97M(2)": 390.8, "CCSD(T)": 401.5}, {"member": "Sn(OEt)4", "ωB97M-V": 312.7, "PBE0-D3(BJ)": 290.6, "r²SCAN-D4": 281.8, "ωB97M(2)": 323.0, "CCSD(T)": 329.7}, {"member": "Pb(OEt)4", "ωB97M-V": 188.5, "PBE0-D3(BJ)": 160.0, "r²SCAN-D4": 148.0, "ωB97M(2)": 201.8}], "agreement": {"margin": 4.0, "all methods": {"on_each_member's_sign": {"agree": 9, "disagree": 0}, "on_each_pair's_order": {"agree": 33, "disagree": 1, "too_close_to_tell": 2}}, "PBE0-D3(BJ) against ωB97M-V": {"on_each_member's_sign": {"agree": 9, "disagree": 0}, "on_each_pair's_order": {"agree": 34, "disagree": 0, "too_close_to_tell": 2}, "mean_difference": -17.5, "mean_absolute_difference_as_percent_of_the_mean_size": 4.7, "mean_absolute_difference_in_changes_between_members_as_percent_of_their_mean_size": 10.7}, "r²SCAN-D4 against ωB97M-V": {"on_each_member's_sign": {"agree": 9, "disagree": 0}, "on_each_pair's_order": {"agree": 33, "disagree": 1, "too_close_to_tell": 2}, "mean_difference": -15.3, "mean_absolute_difference_as_percent_of_the_mean_size": 7.2, "mean_absolute_difference_in_changes_between_members_as_percent_of_their_mean_size": 24.3}, "ωB97M(2) against ωB97M-V": {"on_each_member's_sign": {"agree": 9, "disagree": 0}, "on_each_pair's_order": {"agree": 34, "disagree": 0, "too_close_to_tell": 2}, "mean_difference": 12.1, "mean_absolute_difference_as_percent_of_the_mean_size": 3.4, "mean_absolute_difference_in_changes_between_members_as_percent_of_their_mean_size": 10.2}, "CCSD(T) against ωB97M-V": {"on_each_member's_sign": {"agree": 6, "disagree": 0}, "on_each_pair's_order": {"agree": 14, "disagree": 0, "too_close_to_tell": 1}, "mean_difference": 16.4, "mean_absolute_difference_as_percent_of_the_mean_size": 3.9, "mean_absolute_difference_in_changes_between_members_as_percent_of_their_mean_size": 11.4}}}, {"quantity": "the length of the bond that breaks, in Å", "methods_and_checks": ["Relaxed in PBE0-D3(BJ), in the DFT code. On 33 measured gas-phase bond lengths, PBE0-D3(BJ) is off by a mean of 0.009 Å (0.5%), and passes the marks that were set beforehand."], "members": [{"member": "Ti(OEt)4", "PBE0-D3(BJ)": 1.797}, {"member": "Zr(OEt)4", "PBE0-D3(BJ)": 1.927}, {"member": "Hf(OEt)4", "PBE0-D3(BJ)": 1.918}, {"member": "V(OEt)4", "PBE0-D3(BJ)": 1.786}, {"member": "Mo(OEt)4", "PBE0-D3(BJ)": 1.939}, {"member": "Si(OEt)4", "PBE0-D3(BJ)": 1.626}, {"member": "Ge(OEt)4", "PBE0-D3(BJ)": 1.752}, {"member": "Sn(OEt)4", "PBE0-D3(BJ)": 1.949}, {"member": "Pb(OEt)4", "PBE0-D3(BJ)": 2.07}]}]}